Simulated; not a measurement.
{"series": "SiH2I2* → SiHI2* + H* on δ-Ni₂Si(100)", "what_changes": "the layer that covers the face", "about": "These values are gathered from the members' own records, and the series may have further members that aren't given here. A pair of members is compared in the methods that have both. The methods disagree on it if two put it in opposite orders, each by more than any stated margin, and it's otherwise too close to tell if one is within that margin. Signs are counted likewise. A percentage is null where the mean size is within the margin. Agreement between methods doesn't show that they're right.", "quantities": [{"quantity": "the top above the free molecule, in eV", "methods_and_checks": ["Plane-wave PAW DFT. rev-vdW-DF2 made the structures and vibrations, from starts that learned potentials proposed, and r²SCAN+rVV10, optB88-vdW and RPBE are single points on those structures. optB88-vdW is close kin to rev-vdW-DF2, so their agreement shows little. RPBE has no dispersion, so it binds large fragments too weakly, to the slab and to each other. A star marks what is adsorbed. Energies are electronic, with no zero-point energy unless they say so. PET-MAD ran with D3 dispersion. A covered cell keeps its whole layer, and no barrier to getting through that is counted. Against 15 barriers of small molecules on Ru, Rh, Ir and NiAl, derived from measurements (three are those of functionals that match molecular beams, one of them RPBE), the mean absolute error was 0.41 eV (46% of the mean size) in rev-vdW-DF2, 0.50 (55%) in r²SCAN+rVV10, 0.35 (39%) in optB88-vdW and 0.16 (18%) in RPBE. On average rev-vdW-DF2 put the 7 from the gas 0.56 eV (77%) too low, the 5 splittings on the surface 0.29 eV (31%) too low and the 3 recombinations 0.28 eV (22%) too high. In rev-vdW-DF2, 29 differences between them of over 0.2 eV (0.87 on average) were 58% off, and 86% had the right sign. So rev-vdW-DF2 missed our pass mark (0.2 eV and 25%, with differences under 50% off and 85% right in sign). RPBE met it. Trends between faces are barely tested. No measured case had a halogen, a precursor or a large ligand, or was on Mo or a silicide. That check is of clean faces. Among spectators only two values were checked, water's binding among O on Ru and CO's barrier to burning among O on Rh (with 0.44 of a layer, against the measured 0.5), and the mean absolute error was 0.18 eV (20% of the mean size) in rev-vdW-DF2, 0.33 (37%) in r²SCAN+rVV10, 0.18 (21%) in optB88-vdW and 0.27 (30%) in RPBE. These are too few for a pass."], "members": [{"member": "none", "rev-vdW-DF2": -2.46, "r²SCAN+rVV10": -2.76, "optB88-vdW": -2.28, "RPBE": -1.42}, {"member": "CH2CHCH2*, 3 in the cell, or 2.9 a nm²", "note": "Its own record lists doubts. ", "rev-vdW-DF2": -1.34, "r²SCAN+rVV10": -1.54, "optB88-vdW": -1.32, "RPBE": 0.04}, {"member": "PF3*, 3 in the cell, or 2.9 a nm²", "note": "Its own record lists doubts. ", "rev-vdW-DF2": -2.17, "r²SCAN+rVV10": -2.4, "optB88-vdW": -2.13, "RPBE": -0.7}, {"member": "CO*, 6 in the cell, or 5.7 a nm²", "note": "In DFT a rough band between a minimum of the reactants and one of the products showed no saddle above both, so the top is the highest minimum on it. Its own record lists doubts. ", "rev-vdW-DF2": -1.65, "r²SCAN+rVV10": -1.92, "optB88-vdW": -1.66, "RPBE": -0.08}, {"member": "Cl*, 6 in the cell, or 5.7 a nm²", "note": "Its own record lists doubts.", "rev-vdW-DF2": -1.34, "r²SCAN+rVV10": -1.64, "optB88-vdW": -1.18, "RPBE": 0.24}, {"member": "I*, 6 in the cell, or 5.7 a nm²", "note": "Its own record lists doubts.", "rev-vdW-DF2": -0.91, "r²SCAN+rVV10": -0.92, "optB88-vdW": -0.79, "RPBE": 1.12}, {"member": "Si*, 14 in the cell, or 13.4 a nm²", "note": "Its own record lists doubts.", "rev-vdW-DF2": -0.23, "r²SCAN+rVV10": -0.3, "optB88-vdW": -0.21, "RPBE": 0.75}, {"member": "Ni*, 24 in the cell, or 22.9 a nm²", "note": "The saddle's mode hardly changes the reacting Si–H distance, so it's mainly another motion, such as a turn, a slide or an approach to the slab. Its own record lists doubts.", "rev-vdW-DF2": -1.55, "r²SCAN+rVV10": -1.51, "optB88-vdW": -1.54, "RPBE": -0.16}], "agreement": {"margin": 0.05, "all methods but RPBE": {"on_each_member's_sign": {"agree": 8, "disagree": 0}, "on_each_pair's_order": {"agree": 25, "disagree": 2, "too_close_to_tell": 1}}, "all methods": {"on_each_member's_sign": {"agree": 4, "disagree": 3, "too_close_to_tell": 1}, "on_each_pair's_order": {"agree": 23, "disagree": 4, "too_close_to_tell": 1}}, "r²SCAN+rVV10 against rev-vdW-DF2": {"on_each_member's_sign": {"agree": 8, "disagree": 0}, "on_each_pair's_order": {"agree": 25, "disagree": 1, "too_close_to_tell": 2}, "mean_difference": -0.167, "mean_absolute_difference_as_percent_of_the_mean_size": 12.2, "mean_absolute_difference_in_changes_between_members_as_percent_of_their_mean_size": 19.3}, "optB88-vdW against rev-vdW-DF2": {"on_each_member's_sign": {"agree": 8, "disagree": 0}, "on_each_pair's_order": {"agree": 27, "disagree": 0, "too_close_to_tell": 1}, "mean_difference": 0.0675, "mean_absolute_difference_as_percent_of_the_mean_size": 4.8, "mean_absolute_difference_in_changes_between_members_as_percent_of_their_mean_size": 10.4}, "RPBE against rev-vdW-DF2": {"on_each_member's_sign": {"agree": 4, "disagree": 3, "too_close_to_tell": 1}, "on_each_pair's_order": {"agree": 25, "disagree": 2, "too_close_to_tell": 1}, "mean_difference": 1.43, "mean_absolute_difference_as_percent_of_the_mean_size": 98.2, "mean_absolute_difference_in_changes_between_members_as_percent_of_their_mean_size": 46.4}}}]}